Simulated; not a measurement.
{"formula": "SrPbSiS4", "space_group": "P2_1/m", "property": "band gap", "method": {"name": "HSE06, without phonons or spin–orbit coupling, but for the values that name the coupling", "program": "dft", "known_error": "In our tests on 56 compounds of Tl, Pb or Bi, HSE06 without spin–orbit coupling missed the measured gap by 0.5 eV on average, and was usually too wide."}, "notes": ["HSE06's band edges were sought on its k-mesh, at points where the ground state's bands lie at or near their edges, and where its own levels pointed to a narrower gap. So a place that symmetry doesn't fix is usually taken from those bands, and is only rough.", "The change that spin–orbit coupling makes to the gap is from HSE06 made self-consistent with it.", "In our tests on 16 gaps under 4 eV, HSE06 with the coupling was 0.2 eV narrower than measured on average, and it can be 1 eV narrower in an ionic crystal.", "Coordinates of k are in the reciprocal axes of the conventional cell."], "structure": {"cell": {"a": 6.561, "b": 6.545, "c": 8.273, "beta": 108.36}, "sites": [["Sr", "2e", 0.2227, 0.25, 0.048], ["Pb", "2e", 0.2553, 0.25, 0.5662], ["Si", "2e", 0.7802, 0.25, 0.2084], ["S", "2e", 0.5834, 0.25, 0.3654], ["S", "2e", 0.6268, 0.25, 0.9424], ["S", "4f", 0.0012, 0.4994, 0.7289]], "relaxed_in": "r²SCAN+rVV10", "starting_structure": "a calculated one from the Alexandria database"}, "values": {"band_gap_eV": 3.06, "gap_type": "indirect, but nearly direct", "valence_top_at": "Γ", "conduction_bottom_at": "zone-boundary point k = (0.5, 0, −0.5)", "least_direct_gap_eV": 3.09, "least_direct_gap_at": "near k = (0.08, 0, −0.05)", "band_gap_with_spin_orbit_eV": 2.65, "gap_type_with_spin_orbit": "indirect", "least_direct_gap_with_spin_orbit_eV": 2.73}, "ground_state": {"method": "r²SCAN+rVV10", "program": "dft", "energy_above_hull_meV_per_atom": 14, "band_gap_eV": 2.55, "band_gap_with_spin_orbit_eV": 2.14, "magnetic_order": "none"}, "run_times": {"this_property": ["HSE06 single point with band energies, 2 runs (14 atoms): 10 s (18 k-points, bands at 2 k-points) and 29 s (30 k-points, bands at 8 k-points) on 16 vCPUs (Intel Xeon).", "HSE06+SOC single point with band energies (14 atoms, 18 k-points, bands at 2 k-points): 49 s on 16 vCPUs (AMD EPYC).", "Together these used 23 vCPU-minutes."]}}